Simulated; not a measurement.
{"formula": "Ir2TiIn", "space_group": "P4/mmm", "property": "relaxed structure and formation energy", "method": {"name": "r²SCAN", "program": "our DFT code", "known_error": "On alloys and other crystals with few anions or none in our tests, it missed measured formation enthalpies by 0.05 eV per atom and volumes by 1.5% on average. Its competing phases and elements may have used any of our builds. Put on one zero, their energies agreed within 0.13 meV per atom in nine of ten, but about one magnetic run in fifty ended in another state."}, "notes": ["A learned potential took the relaxation's first steps, and DFT finished it. No distortion of lower symmetry was looked for, except any that an order of spins or orbitals brings, so the crystal may be unstable against one.", "The values with spin–orbit coupling rest on a further run, with no atom moved. All the others leave it out. In our tests on six compounds, our DFT code and VASP differed by 0.01 eV per atom on average in the coupling's effect on the formation energy.", "The hull is built from a list of measured and predicted phases of these elements, in the same method. Most of those were relaxed by a learned potential and then loosely by DFT, which in a few left the potential's cell as it was.", "In our tests the cohesive energies of 22 transition metals missed by 0.4 eV per atom on average, and a compound carries its elements' errors in proportion.", "The states at the Fermi level are averaged over about 0.1 eV.", "The formation energy is relative to fcc Ir, ω-Ti (lower in r²SCAN than its usual form) and tetragonal In."], "structure": {"cell": {"a": 2.986, "c": 7.136}, "sites": [["Ir", "2g", 0, 0, 0.2241], ["Ti", "1c", 0.5, 0.5, 0], ["In", "1d", 0.5, 0.5, 0.5]], "relaxed_in": "r²SCAN", "before_relaxation": {"source": "a calculated one from the Alexandria database", "space_group": "P4/mmm", "cell": {"a": 2.997, "c": 7.223}, "sites": [["Ir", "2g", 0, 0, 0.2244], ["Ti", "1c", 0.5, 0.5, 0], ["In", "1d", 0.5, 0.5, 0.5]]}}, "values": {"formation_energy_eV_per_atom": -0.644, "energy_above_hull_meV_per_atom": 50, "cohesive_energy_eV_per_atom": 5.98, "band_gap_eV": 0.0, "states_at_fermi_level_per_eV_per_atom": 0.37, "unenhanced_sommerfeld_coefficient_mJ_per_K2_per_mol_of_atoms": 0.88, "density_g_per_cm3": 14.28, "volume_Å3_per_atom": 15.91, "magnetic_order": "none", "formation_energy_with_spin_orbit_eV_per_atom": -0.623, "band_gap_with_spin_orbit_eV": 0.0, "states_at_fermi_level_with_spin_orbit_per_eV_per_atom": 0.38, "dimensions_of_bonding": 3, "is_polar": false, "nearest_neighbours_Å": {"Ir–Ti": 2.65, "Ir–In": 2.89}, "neighbours": {"Ir": "4 Ti at 2.65 Å, 4 In at 2.89 Å and 4 Ir at 2.99 Å", "Ti": "8 Ir at 2.65 Å and 4 Ti at 2.99 Å [distorted cuboctahedron]", "In": "8 Ir at 2.89 Å and 4 In at 2.99 Å [cuboctahedron]"}, "shortest_distances_of_other_pairs_Å": {"Ti–In": 3.57}, "lowest_mixture_of_other_formulas": [{"formula": "Ti2Ir3In2", "space_group": "R-3m", "share_of_atoms": 0.636, "formation_energy_eV_per_atom": -0.716, "structure_is_by_analogy": true}, {"formula": "TiIr3", "space_group": "Pm-3m", "share_of_atoms": 0.273, "formation_energy_eV_per_atom": -0.782, "structure_is_from": "the Materials Project"}, {"formula": "IrIn3", "space_group": "Pnma", "share_of_atoms": 0.091, "formation_energy_eV_per_atom": -0.269, "structure_is_from": "the Materials Project"}], "energy_above_that_mixture_meV_per_atom": 50}, "notes_on_the_results": {"notes": ["Another structure of this formula, one built by analogy with a form of Rh₂TiIn, in space group Fm-3m, lies 75 meV per atom above the crystal.", "No lower state came from starting with parallel or opposed spins."]}, "run_times": {"relaxation_and_ground_state": ["The learned potential PET-MAD, first guess at the structure, which DFT may not use (4 atoms): 11 s on 4 vCPUs (Intel Xeon).", "Our DFT code, r²SCAN single point, 10 runs: from 6 s (4 atoms, 576 k-points, light settings) to 19 s (8 atoms, 288 k-points, spin-polarised, light settings) on 4 vCPUs (Intel Xeon), summing to 1.8 min.", "Our DFT code, r²SCAN relaxation (4 atoms, 576 k-points, 5 steps): 14 s on 4 vCPUs (Intel Xeon).", "Our DFT code, r²SCAN relaxation (4 atoms, 3,388 k-points, 6 steps): 15 s on 16 vCPUs (Intel Xeon).", "Our DFT code, r²SCAN single point with band energies (4 atoms, 648 k-points, bands at 288 k-points): 15 s on 4 vCPUs (Intel Xeon).", "Our DFT code, r²SCAN single point with density of states (4 atoms, 2,250 k-points): 22 s on 4 vCPUs (Intel Xeon).", "Our DFT code, r²SCAN+SOC single point with density of states (4 atoms, 2,250 k-points): 29 s on 16 vCPUs (Intel Xeon).", "Together these used 23 vCPU-minutes."]}}